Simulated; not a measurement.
{"material": "amorphous Ta₅₂Si₂₈Hf₂₀ oxide", "nominal_atomic_percent": {"Hf": 6.13, "O": 69.33, "Si": 8.59, "Ta": 15.95}, "how_its_cells_were_made": "The learned potential PET-MAD-S 1.6 cooled 6 melts of about 100 atoms (starting temperature 4200 to 4500 K) at 93 to 99 K/ps, with its pressure corrected to DFT's, to 45% of their starting temperature, and then to 300 K in a few ps. VASP, in r²SCAN+rVV10 without spin, then relaxed each glass's atoms and volume at 0 K. Springs kept the hot anions from pairing. So fast a quench leaves more disorder than a real glass has, and the composition may really crystallise or unmix.", "cell": "Number 2 of 6. One cell's values scatter about the glass's.", "atoms_in_the_cell": {"Hf": 6, "O": 68, "Si": 8, "Ta": 16}, "structure": {"method": "A learned potential's quench, last relaxed in r²SCAN+rVV10 by our DFT code.", "cubic_cell_side_angstrom": 11.246, "positions_angstrom": {"Hf": [[5.2, 7.27, 6.53], [5.23, 2.07, 9.4], [5.52, 10.41, 7.8], [0.78, 3.84, 10.1], [9.42, 6.66, 10.4], [7.6, 5.4, 2.9]], "O": [[8.39, 3.45, 7.16], [6.04, 8.31, 0.44], [0.39, 6.02, 6.36], [9.07, 7.84, 6.16], [11.2, 5.3, 2.16], [4.7, 1.5, 11.22], [9.29, 1.03, 2.64], [1.7, 7.68, 9.54], [0.17, 0.95, 7.96], [1.5, 2.96, 2.66], [6.84, 6.3, 7.35], [10.42, 3.39, 8.87], [5.83, 6.35, 3.05], [2.14, 10.91, 6.82], [10.42, 9.79, 7.2], [6.29, 8.15, 5.11], [1.39, 9.13, 0.51], [6.82, 3.13, 9.85], [2.44, 2.4, 7.19], [10.3, 3.65, 0.21], [2.17, 1.59, 4.67], [0.05, 2.75, 6.0], [8.36, 1.87, 0.38], [7.93, 8.05, 9.77], [8.8, 10.04, 4.16], [6.69, 3.74, 2.15], [3.77, 7.22, 4.97], [7.46, 4.95, 4.86], [4.87, 5.15, 6.45], [10.63, 10.86, 0.28], [1.88, 4.57, 0.37], [10.74, 9.37, 2.4], [1.81, 10.38, 9.52], [4.01, 0.56, 8.55], [7.31, 9.43, 7.34], [8.84, 5.69, 1.07], [7.39, 1.99, 4.37], [4.6, 10.41, 1.3], [10.21, 8.19, 0.14], [8.48, 7.18, 3.41], [2.36, 4.14, 5.53], [7.84, 10.2, 0.29], [4.22, 3.65, 8.72], [11.14, 11.13, 5.04], [1.68, 4.75, 8.5], [3.68, 5.0, 2.31], [9.16, 10.24, 9.27], [1.2, 8.65, 4.74], [9.12, 3.76, 2.7], [5.9, 11.22, 5.9], [1.26, 8.19, 7.12], [3.85, 8.0, 1.89], [0.86, 0.44, 2.66], [6.52, 1.06, 8.15], [5.88, 2.95, 6.45], [3.47, 1.23, 2.35], [4.51, 8.75, 7.52], [6.08, 10.02, 9.68], [10.17, 7.35, 8.51], [8.86, 0.95, 6.53], [11.22, 5.77, 9.96], [9.04, 1.5, 9.22], [6.16, 1.04, 2.1], [2.81, 6.36, 7.17], [8.52, 5.04, 9.71], [1.94, 6.23, 3.6], [1.75, 2.08, 9.84], [3.7, 8.83, 10.64]], "Si": [[9.93, 4.54, 1.54], [1.67, 2.66, 5.76], [6.99, 9.11, 10.62], [2.14, 9.01, 10.33], [4.71, 0.77, 1.4], [4.56, 8.92, 0.74], [11.06, 9.33, 0.82], [2.03, 1.45, 3.05]], "Ta": [[1.78, 4.71, 2.19], [6.96, 4.57, 6.57], [7.62, 2.15, 2.52], [6.99, 1.4, 6.22], [8.66, 3.22, 10.09], [10.38, 10.97, 3.34], [0.8, 6.59, 8.29], [1.75, 6.96, 5.47], [4.05, 6.65, 3.14], [3.28, 4.39, 7.28], [2.07, 0.74, 8.54], [9.03, 0.15, 10.71], [8.1, 8.39, 4.72], [8.96, 8.84, 7.93], [10.08, 2.12, 7.37], [0.76, 9.87, 6.21]]}}, "density": {"method": "The volume that VASP's r²SCAN+rVV10 gave after the learned potential's quench.", "known_error": "It was 4% from the measured density (root mean square) in 45 oxide glasses and dense films.", "g_per_cm3": 6.16}, "thermal_conductivity": {"method": "Calculated by the harmonic theory of Allen and Feldman, in r²SCAN+rVV10 without spin, by our plane-wave PAW DFT code. That relaxed the cell's atoms again at its volume, to 0.003 eV/Å, and found its force constants by perturbation theory, at 500 eV and Γ. They were interpolated to 4×4×4 wavevectors, with the long-ranged forces of the Born charges. A mode's diffusivity sums its couplings to the others by the heat flux, and we gave that sum's delta function a Gaussian's standard deviation of 1.2 meV, which is four spacings of the lower half of the modes. The modes have Bose–Einstein statistics, and the structure is frozen at every temperature. Anharmonicity, the long free paths of sound waves, any electrons' heat and a film's interfaces are left out.", "known_error": "It usually reads low, and it failed its check on films. For about 55 bulk oxide glasses at room temperature, it gave a median 0.8 of the measured value, and 0.65 to 1.1 for eight in ten. About a quarter of those were measured as diffusivities, which we multiplied by our own heat capacities. For 19 oxide and nitride films the median was 0.8 too, but that range was 0.5 to 1.6, and it predicted the changes between one laboratory's films no better than assuming none. In–Zn and In–Ga–Zn oxides read 0.45 to 0.75, and no oxide of Hf or Zr could be checked. Other temperatures are nearly unchecked, and the cold values can be much lower still, as Si₃N₄'s was at 100 K.", "cautions": ["Some of these results are doubtful; see the notes after them."], "at_300_k_w_per_m_k": 0.62, "along_x_y_and_z_at_300_k_w_per_m_k": [0.636, 0.641, 0.584], "by_temperature_w_per_m_k": {"100 K": 0.347, "150 K": 0.45, "200 K": 0.524, "250 K": 0.579, "300 K": 0.62, "400 K": 0.677, "500 K": 0.711, "600 K": 0.733}, "notes_on_the_results": {"cautions": ["In this cell, some interpolated modes away from Γ are imaginary, and are left out."]}}, "dielectric_response": {"method": "Perturbation theory in r²SCAN+rVV10 by our DFT code, on a shifted 2×2×2 mesh, with the ions' part from the harmonic modes at Γ. One soft mode can dominate that part in a cell.", "known_error": "These weren't themselves checked against measurements. In 356 oxide cells both constants were a median 2% above those of a method in VASP, whose static constant erred by about 25% against measured oxides. That one was 1.6 to 1.8 times too high for five of nine films with much La or Zr, and only 0.4 to 0.6 of the four highest measured constants, those of Nb₂O₅, SrTa₂O₆, LaLuO₃ and a bismuth borate.", "electronic_dielectric_constant": 3.5, "static_dielectric_constant": 13.3, "mean_born_charges_e": {"Hf": 5.23, "O": -2.21, "Si": 3.75, "Ta": 5.55}}, "run_times": ["r²SCAN+rVV10 relaxation, perturbation theory with a field and Allen–Feldman sums in our DFT code (98 atoms): 516 s on 16 vCPUs (AMD EPYC)."]}